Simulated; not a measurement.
{"formula": "LiCeCd6", "space_group": "P4/mmm", "property": "electric field gradients and quadrupole couplings", "method": {"name": "r²SCAN", "program": "dft", "known_error": "In our tests on 74 crystals, none a known magnet or with a U, 83 quadrupole couplings lay typically 10% from the measured ones, but small ones can be far off, and in four salts with nearly degenerate d orbitals Fe's Mössbauer splittings were mostly 1.6 to 3 times too large."}, "notes": ["The gradients are for atoms at rest. Vzz is the tensor's principal value of largest size. A coupling is the size of eQVzz/h, for the isotope's tabulated quadrupole moment Q (Stone, IAEA, INDC(NDS)-0833, 2021). A site's number counts its element's sites in the structure's order.", "Spin–orbit coupling is left out, which can move the gradients at and beside Ce. In our tests it moved some heavy elements' by next to nothing, and Bi's in Bi₂Se₃ by over half.", "The gradients are those of the magnetic state, whose order, uneven filling of the orbitals or slight distortion can give a site a gradient or an asymmetry that the structure's symmetry forbids. Where it makes a site's atoms differ, the largest is given. An NQR line leaves out the hyperfine field of that order, which would split it.", "The remaining notes are on the crystal's structure and ground state.", "r²SCAN leaves the 4f electron of trivalent Ce at the Fermi level, which can make an insulator a metal. A partly filled 4f shell has several states in r²SCAN, and a calculation can end in one that is up to 0.1 eV per atom above the lowest.", "r²SCAN can give a metal moments that are too large, or that the real one lacks, and can choose the wrong order."], "structure": {"cell": {"a": 4.867, "c": 7.567}, "sites": [["Li", "1a", 0, 0, 0], ["Ce", "1d", 0.5, 0.5, 0.5], ["Cd", "1b", 0, 0, 0.5], ["Cd", "1c", 0.5, 0.5, 0], ["Cd", "4i", 0, 0.5, 0.2227]], "relaxed_in": "r²SCAN", "starting_structure": "a calculated one from the Open Quantum Materials Database"}, "values": {"sites": {"Li": {"Vzz_1e21_V_per_m2": 0.07, "asymmetry": 0.0, "Vzz_axis": "along c", "isotope": "7Li", "quadrupole_coupling_size_MHz": 0.069, "highest_NQR_line_MHz": 0.034}, "Ce": {"Vzz_1e21_V_per_m2": null}, "Cd1": {"Vzz_1e21_V_per_m2": 5.18, "asymmetry": 0.0}, "Cd2": {"Vzz_1e21_V_per_m2": -4.25, "asymmetry": 0.0}, "Cd3": {"Vzz_1e21_V_per_m2": 5.09, "asymmetry": 0.09}}}, "ground_state": {"method": "r²SCAN", "program": "dft", "energy_above_hull_meV_per_atom": 25, "magnetic_order": "antiferromagnetic"}, "notes_on_the_results": {"notes": ["In 10²¹ V/m², Vzz comes out as +2.93 (asymmetry 0.00) at Ce. That isn't given as a value, since the f shell may be partly filled, and this calculation can't be relied on for which of its orbitals are filled.", "At Cd1, Cd2 and Cd3, a coarser mesh of k-points may change the gradient by up to a quarter, or by 0.04 × 10²¹ V/m² where it is small."]}, "run_times": {"this_property": ["r²SCAN single point with electric field gradients, 3 runs (16 atoms, spin-polarised): from 46 s (245 k-points) to 1.8 min (600 k-points) on 16 vCPUs (Intel Xeon), summing to 3.5 min."]}}